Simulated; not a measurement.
{"formula": "HfSnBi", "space_group": "P4/nmm", "property": "plasma frequency and Fermi velocity", "method": {"name": "r²SCAN+rVV10", "program": "The DFT code and BoltzTraP2 26.3.1", "known_error": "In our tests on 28 metals, its plasma frequencies missed the measured ones by 13% in the median and were mostly too high, most of all in the magnets Fe and FeSn, at 1.7 and 2.6 times the measured."}, "notes": ["BoltzTraP2 interpolated the bands from 355 irreducible k-points. The sums over the Fermi surface are at 300 K, without spin–orbit coupling. The plasma frequency is Drude's, unscreened. All electrons are taken to have one mean free path λ, which isn't calculated. Correlations that make electrons heavier are left out."], "structure": {"origin_choice": 2, "cell": {"a": 4.069, "c": 8.824}, "sites": [["Hf", "2c", 0.25, 0.25, 0.2596], ["Sn", "2a", 0.75, 0.25, 0], ["Bi", "2c", 0.25, 0.25, 0.6188]], "relaxed_in": "r²SCAN+rVV10", "starting_structure": "a calculated one from the Alexandria database"}, "values": {"plasma_frequency_eV": 4.52, "rms_fermi_velocity_1e5_m_per_s": 6.77, "resistivity_times_mean_free_path_1e-16_ohm_m2": 17.4, "lowest_plasma_frequency_eV": 2.91, "highest_plasma_frequency_eV": 5.14, "resistivity_times_mean_free_path_along_best_axis_1e-16_ohm_m2": 13.6, "resistivity_times_mean_free_path_along_worst_axis_1e-16_ohm_m2": 39.2}, "ground_state": {"method": "r²SCAN+rVV10", "program": "dft", "energy_above_hull_meV_per_atom": 24, "magnetic_order": "none"}, "notes_on_the_results": {"notes": ["The plasma frequency is 5.14 eV in the ab plane and 2.91 along c, with a root mean square of 4.52. On their own k-mesh, these sums have 0.42 states per eV and atom at the Fermi level.", "The resistivity times λ is 13.6 × 10⁻¹⁶ Ω m² in the ab plane and 39.2 along c, with a harmonic mean of 17.4.", "The remaining notes are on the crystal's structure and ground state.", "Spin–orbit coupling takes the ground state's density of states at the Fermi level from 0.42 to 0.30 per eV per atom."]}, "run_times": {"this_property": ["r²SCAN+rVV10 single point with band energies (6 atoms, 294 k-points, bands at 60 k-points): 13 s on 4 vCPUs (AMD EPYC).", "r²SCAN+rVV10 single point with band energies, 4 runs (6 atoms, 294 k-points): from 7 s (bands at 147 k-points) to 11 s (bands at 320 k-points) on 16 vCPUs (AMD EPYC), summing to 37 s.", "BoltzTraP2, band interpolation and Boltzmann transport, 3 runs (6 atoms, 4 bands): from 5 s (147 irreducible k-points) to 7 s (355 irreducible k-points) on 4 vCPUs (AMD EPYC), summing to 18 s.", "Together these used 12 vCPU-minutes."]}}